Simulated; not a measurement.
{"formula": "HoCu4In", "space_group": "F-43m", "property": "orbital make-up of the electronic states", "method": {"name": "r²SCAN, with Löwdin's projections of the states", "program": "our DFT code", "known_error": "In our tests on 61 crystals, our DFT code and VASP agreed within 0.05 eV on a centre and 1 point on a share nine times in ten, but another choice of orbitals often changes a share by 10 to 60% of itself, and typically moves a centre by 0.1 eV, or by 0.3 for an early metal's d and 0.7 for a metal's p."}, "notes": ["Our DFT code projects the states on free atoms' orbitals, made orthogonal by Löwdin's method, and our own script averages over energy, so counts and shares are approximate.", "A shell's centre is the mean energy of the middle 80% of its filled states, over all its element's atoms, and its marks are the means around their 10% and 90% points. Its count includes its share of the bonds, so a formally empty shell has one too.", "Energies are from the Fermi level, and states are counted down to −12 eV, or −17 for Ho 5d, In 5s and In 5p. A shell may have gaps between its marks, so its centre is a mean and needn't be a level. Weight in a distant band can pull a mark far out, and the centre too.", "Densities of states are of both spins, and are converged to about 5%, except beside narrow peaks and in dips. Those at the Fermi level are averaged over about 0.1 eV, so beside a steep edge they take in its tail.", "The rest of the states lies in shells that aren't named, such as most elements' outer s, or in no orbital, as between the atoms. Most metals' empty p shells aren't projected on, so their neighbours' counts and shares take in part of that weight.", "The d shell of Ho is wide enough to take in part of the neighbours' states, so its weight in the filled states and at the Fermi level can be too high.", "These states are calculated without spin–orbit coupling, which would split In 5p.", "The remaining notes are on the crystal's structure and ground state.", "Ho is calculated as trivalent, with its 4f electrons held in the core, so their moment and levels are left out. Its PAW file is pslibrary's, regenerated with an added f projector that was set by agreement with VASP."], "values": {"filled_shells": {"Ho 5d": {"electrons_per_atom": 2.4, "centre_eV": -3.13, "lower_mark_eV": -6.2, "upper_mark_eV": -0.6}, "Cu 3d": {"electrons_per_atom": 9.7, "centre_eV": -3.22, "lower_mark_eV": -4.3, "upper_mark_eV": -2.1}, "In 5s": {"electrons_per_atom": 1.2, "centre_eV": -6.33, "lower_mark_eV": -8.4, "upper_mark_eV": -2.1}, "In 5p": {"electrons_per_atom": 2.8, "centre_eV": -2.87, "lower_mark_eV": -6.1, "upper_mark_eV": -0.5}}, "states_at_the_fermi_level_per_eV_per_atom": 0.052, "mean_states_per_eV_per_atom_in_ranges_from_the_fermi_level": {"−1.5 to 0 eV": 0.44, "−0.3 to 0 eV": 0.15, "0 to 0.3 eV": 0.022, "0 to 1.5 eV": 0.31}, "shares_at_the_fermi_level_percent": {"In 5p": 37, "Ho 5d": 26, "Cu 3d": 20, "the rest": 17}, "states_at_the_fermi_level_per_eV_per_atom_of_its_element": {"Ho 5d": 0.083, "Cu 3d": 0.015, "In 5s": 0.0, "In 5p": 0.12}}, "structure": {"cell": {"a": 7.147}, "sites": [["Ho", "4a", 0, 0, 0], ["Cu", "16e", 0.6247, 0.6247, 0.6247], ["In", "4c", 0.25, 0.25, 0.25]], "relaxed_in": "r²SCAN", "starting_structure": "a calculated one from the Open Quantum Materials Database"}, "ground_state": {"method": "r²SCAN", "program": "our DFT code", "energy_above_hull_meV_per_atom": 0, "magnetic_order_without_4f_moments": "none"}, "notes_on_the_results": {"notes": ["Within 1.5 eV of the Fermi level the density of states, per eV and atom and averaged over about 0.1 eV, is highest (0.68) at +1.20 eV. Within 1.5 eV of the Fermi level it is lowest (0.020) at +0.15 eV."]}, "run_times": {"this_property": ["Our DFT code, r²SCAN single point with density of states (6 atoms, 9×9×9 k-mesh, 16×16×16 k-mesh for the density of states): 32 s on 4 vCPUs (AMD EPYC)."]}}